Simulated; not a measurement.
{"formula": "Sn2O3", "space_group": "C2/m", "property": "infrared spectrum", "method": {"name": "r²SCAN+rVV10, from the harmonic vibrations at Γ and the Born charges, with the response to a field in r²SCAN", "program": "dft", "known_error": "In our tests of r²SCAN on 200 measured infrared and Raman lines of 41 crystals, half of the frequencies were within 1.6% and nine in ten within 7%, soft ones worst, but no intensity was compared with a measurement."}, "notes": ["By symmetry, the optical modes are 10Ag + 5Bg, seen in Raman spectra alone; and 4Au + 8Bu, seen in infrared spectra alone.", "Only a few kinds of bond are examined in naming a mode's motion, so it may also stretch others.", "The lines are at their harmonic, transverse frequencies. Stability away from Γ wasn't calculated. Intensities are areas, averaged over directions and for a mole of the formula as it's written. A relative one has the largest as 100, and is null where symmetry forbids the line. Brackets give the direction of the field that is absorbed. Only the main shares of the kinetic energy are given.", "The values leave out spin–orbit coupling.", "The remaining notes are on the crystal's structure and ground state.", "The gap in r²SCAN+rVV10 is typically 20 to 30% too narrow, by our tests."], "caution": "Some of these results are doubtful; see the notes after them.", "values": {"infrared_active_lines": 12, "strongest_line_cm-1": 406, "its_intensity_km_per_mol": 932, "total_intensity_km_per_mol": 3952, "highest_polar_longitudinal_frequency_cm-1": 705, "lines": [{"frequency_cm-1": 66, "symmetry": "Ag", "relative_intensity": null, "raman_active": true, "kinetic_energy": "Sn 87%"}, {"frequency_cm-1": 82, "symmetry": "Bg", "relative_intensity": null, "raman_active": true, "kinetic_energy": "Sn 93%"}, {"frequency_cm-1": 98, "symmetry": "Au (∥ b)", "relative_intensity": 0, "raman_active": false, "kinetic_energy": "Sn 91%"}, {"frequency_cm-1": 115, "symmetry": "Ag", "relative_intensity": null, "raman_active": true, "kinetic_energy": "Sn 72%, O 28%"}, {"frequency_cm-1": 134, "symmetry": "Bg", "relative_intensity": null, "raman_active": true, "kinetic_energy": "Sn 89%"}, {"frequency_cm-1": 139, "symmetry": "Ag", "relative_intensity": null, "raman_active": true, "kinetic_energy": "Sn 56%, O 44%"}, {"frequency_cm-1": 167, "symmetry": "Bu (⊥ b)", "relative_intensity": 3, "raman_active": false, "kinetic_energy": "Sn 83%, O 17%"}, {"frequency_cm-1": 187, "symmetry": "Bu (⊥ b)", "relative_intensity": 0, "raman_active": false, "kinetic_energy": "Sn 67%, O 33%"}, {"frequency_cm-1": 212, "symmetry": "Bu (⊥ b)", "relative_intensity": 12, "raman_active": false, "kinetic_energy": "O 71%, Sn 29%"}, {"frequency_cm-1": 220, "symmetry": "Ag", "relative_intensity": null, "raman_active": true, "kinetic_energy": "Sn 66%, O 34%"}, {"frequency_cm-1": 240, "symmetry": "Bu (⊥ b)", "relative_intensity": 19, "raman_active": false, "kinetic_energy": "O 84%, Sn 16%"}, {"frequency_cm-1": 252, "symmetry": "Ag", "relative_intensity": null, "raman_active": true, "kinetic_energy": "Sn 74%, O 26%"}, {"frequency_cm-1": 331, "symmetry": "Ag", "relative_intensity": null, "raman_active": true, "kinetic_energy": "O 80%, Sn 20%"}, {"frequency_cm-1": 388, "symmetry": "Au (∥ b)", "relative_intensity": 39, "raman_active": false, "kinetic_energy": "O 93%", "motion": "stretches Sn–O"}, {"frequency_cm-1": 406, "symmetry": "Au (∥ b)", "relative_intensity": 100, "raman_active": false, "kinetic_energy": "O 90%", "motion": "stretches Sn–O"}, {"frequency_cm-1": 417, "symmetry": "Bg", "relative_intensity": null, "raman_active": true, "kinetic_energy": "O 93%", "motion": "stretches Sn–O"}, {"frequency_cm-1": 427, "symmetry": "Bg", "relative_intensity": null, "raman_active": true, "kinetic_energy": "O 95%", "motion": "stretches Sn–O"}, {"frequency_cm-1": 447, "symmetry": "Bu (⊥ b)", "relative_intensity": 54, "raman_active": false, "kinetic_energy": "O 81%, Sn 19%", "motion": "stretches Sn–O"}, {"frequency_cm-1": 450, "symmetry": "Ag", "relative_intensity": null, "raman_active": true, "kinetic_energy": "O 85%, Sn 15%", "motion": "stretches Sn–O"}, {"frequency_cm-1": 463, "symmetry": "Au (∥ b)", "relative_intensity": 8, "raman_active": false, "kinetic_energy": "O 91%", "motion": "stretches Sn–O"}, {"frequency_cm-1": 472, "symmetry": "Bu (⊥ b)", "relative_intensity": 94, "raman_active": false, "kinetic_energy": "O 84%, Sn 16%", "motion": "stretches Sn–O"}, {"frequency_cm-1": 503, "symmetry": "Bg", "relative_intensity": null, "raman_active": true, "kinetic_energy": "O 93%", "motion": "stretches Sn–O"}, {"frequency_cm-1": 504, "symmetry": "Ag", "relative_intensity": null, "raman_active": true, "kinetic_energy": "O 99%", "motion": "stretches Sn–O"}, {"frequency_cm-1": 580, "symmetry": "Ag", "relative_intensity": null, "raman_active": true, "kinetic_energy": "O 97%", "motion": "stretches Sn–O"}, {"frequency_cm-1": 600, "symmetry": "Bu (⊥ b)", "relative_intensity": 81, "raman_active": false, "kinetic_energy": "O 97%", "motion": "stretches Sn–O"}, {"frequency_cm-1": 662, "symmetry": "Bu (⊥ b)", "relative_intensity": 13, "raman_active": false, "kinetic_energy": "O 98%", "motion": "stretches Sn–O"}, {"frequency_cm-1": 686, "symmetry": "Ag", "relative_intensity": null, "raman_active": true, "kinetic_energy": "O 95%", "motion": "stretches Sn–O"}]}, "structure": {"cell": {"a": 14.534, "b": 3.213, "c": 7.874, "beta": 121.63}, "sites": [["Sn", "4i", 0.1198, 0, 0.359], ["Sn", "4i", 0.3504, 0, 0.1784], ["O", "4i", 0.1342, 0, 0.6418], ["O", "4i", 0.1802, 0, 0.0165], ["O", "4i", 0.4898, 0, 0.7292]], "relaxed_in": "r²SCAN+rVV10", "starting_structure": "a calculated one from the Alexandria database"}, "ground_state": {"method": "r²SCAN+rVV10", "program": "dft", "energy_above_hull_meV_per_atom": 122, "magnetic_order": "none"}, "notes_on_the_results": {"notes": ["The second strongest line, at 472 cm⁻¹, is 94% as strong as the strongest, so a small error could make them change places.", "The Born charges, as means over directions and each element's atoms, are 3.44 for Sn and −2.29 for O. A line's dipole needn't follow from the mean Born charges, since their principal values run from 2.08 to 4.93 for Sn and from −3.75 to −0.85 for O.", "The remaining notes are on the crystal's structure and ground state.", "Another structure of this formula, one from OQMD in space group R-3, lies 37 meV per atom below the crystal."]}, "run_times": {"this_property": ["r²SCAN+rVV10 finite-difference Γ-point phonons with their ground state (10 atoms, 108 k-points): 57 s on 16 vCPUs (AMD EPYC).", "r²SCAN DFPT permittivity and Born charges with their ground state (10 atoms, 108 k-points, further k-points of its own for the field's response): 27 s on 16 vCPUs (AMD EPYC).", "Together these used 22 vCPU-minutes."]}}